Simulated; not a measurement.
{"material": "amorphous Al₀.₉B₀.₁O₁.₂₉N₀.₁₄ on GaN", "family": "amorphous insulators on GaN and silicon carbide", "design": {"channel": "GaN", "host": "Al", "guest": "B", "share": 0.1, "nitrogen": 0.1}, "what": "one cell of amorphous Al₀.₉B₀.₁O₁.₂₉N₀.₁₄", "formula": "Al46B5N7O66", "method": "Quenched from the melt with the learned potential PET-MAD, which also gave the vibrations, and relaxed with its cell in r²SCAN (our DFT code). The gap with vibrations is from one snapshot, so its difference from the gap at rest is noisy. A gap is at Γ. It passes over one filled level for every 20 anions, and up to as many empty ones that are spread over fewer than ten atoms. The optical permittivity is from r²SCAN in VASP.", "check_against_measurements": {"summary": "Barriers for holes were compared with 18 photoemission values from three groups, mostly of simple oxides on GaN. A change of insulator within one group's values was 0.63 eV off, against 1.03 eV for predicting no change, but among the metal oxides alone it was hardly better than predicting no change. Barriers for electrons failed the same check (1.6 eV off, no better than no change), and oxynitrides, the interface's own dipole and the other properties are unchecked.", "properties": {"barrier for holes": {"bar": "missed, with an error in a change of 0.63 eV, where 0.5 was allowed and predicting no change gives 1.03", "least_change_taken_as_resolved": "0.65 eV"}}, "failed": {"barrier for electrons": "an error in a change of 1.63 eV, against a bar of 0.50 and 1.60 for predicting no change"}}, "known_limit": "Against 12 measured cases on GaN and SiC, ten of this method's conduction edges were within about 0.8 eV, as often high as low. MgO's was about 3 eV too low, and that of an oxide of Al and Ti 1.5 eV too high. So a change in the barrier for electrons between insulators was no better than predicting none.", "caveats": ["By our own rule, a cell is partly crystallised if its cations' strongest Bragg peak is over half a perfect crystal's. Glassy ones have 0.15 to 0.4 of it, and some lie between.", "The hybrid's gaps of these glasses can miss those of real films by about 2 eV either way. Silica's is 9.9 eV against a measured 8.9 (Afanas'ev and Stesmans, 2000), and MgO's barriers on GaN are 2.3 eV for holes and 0.1 for electrons, against a measured 1.2 and 2.8 (Supardan and colleagues, 2019)."], "quench_ps": 14.7, "partly_crystallised": false, "gap_ev": {"r2scan": 4.121, "hse06": 5.154, "dielectric_dependent_pbe0": 7.161, "dielectric_dependent_pbe0_with_vibrations": 6.724}, "cations": {"Al": {"anions_around": 4.217, "median_bond_angstrom": 1.805}, "B": {"anions_around": 3.0, "median_bond_angstrom": 1.399}}, "largest_force_left_ev_angstrom": 0.057, "structure_from_learned_potential": {"lattice_angstrom": [[11.52, 0.0, 0.0], [0.0, 11.52, 0.0], [0.0, 0.0, 11.52]], "sites_fractional": [["Al", 0.0171, 0.8021, 0.388], ["O", 0.9737, 0.341, 0.3422], ["O", 0.2787, 0.5508, 0.4829], ["O", 0.7801, 0.4268, 0.2079], ["Al", 0.5816, 0.0773, 0.522], ["Al", 0.2179, 0.4256, 0.4169], ["O", 0.2745, 0.6705, 0.8814], ["Al", 0.998, 0.9356, 0.0242], ["Al", 0.9248, 0.3364, 0.7962], ["Al", 0.1764, 0.1043, 0.1731], ["Al", 0.6325, 0.7731, 0.8559], ["O", 0.4634, 0.1741, 0.5475], ["O", 0.116, 0.6845, 0.6771], ["O", 0.5717, 0.3963, 0.1832], ["O", 0.0621, 0.0218, 0.1257], ["Al", 0.3604, 0.9859, 0.0138], ["Al", 0.7392, 0.6333, 0.7103], ["O", 0.3063, 0.6875, 0.2854], ["Al", 0.1271, 0.5672, 0.775], ["Al", 0.3552, 0.6773, 0.4368], ["N", 0.2108, 0.2098, 0.6814], ["Al", 0.6381, 0.9416, 0.0158], ["O", 0.1923, 0.4712, 0.271], ["O", 0.1508, 0.2472, 0.1334], ["O", 0.0751, 0.0219, 0.749], ["O", 0.867, 0.645, 0.6186], ["O", 0.6075, 0.7895, 0.012], ["B", 0.681, 0.4514, 0.1578], ["O", 0.5049, 0.6389, 0.4437], ["O", 0.0895, 0.429, 0.0499], ["B", 0.982, 0.3802, 0.4508], ["O", 0.7087, 0.8102, 0.4736], ["O", 0.5638, 0.3759, 0.4227], ["Al", 0.0376, 0.5664, 0.032], ["O", 0.0546, 0.6694, 0.3376], ["O", 0.2739, 0.8016, 0.4735], ["O", 0.4814, 0.8293, 0.8182], ["N", 0.3758, 0.9307, 0.2921], ["O", 0.4033, 0.0894, 0.7507], ["Al", 0.3465, 0.5303, 0.6242], ["Al", 0.9717, 0.0163, 0.3693], ["O", 0.3437, 0.4122, 0.0845], ["O", 0.4686, 0.4369, 0.9359], ["Al", 0.8976, 0.7085, 0.927], ["Al", 0.2466, 0.9552, 0.3963], ["Al", 0.8063, 0.5385, 0.5202], ["B", 0.773, 0.1514, 0.3781], ["Al", 0.3339, 0.1154, 0.6099], ["Al", 0.5104, 0.9821, 0.7907], ["Al", 0.7746, 0.5217, 0.9603], ["O", 0.8167, 0.9617, 0.6597], ["O", 0.9867, 0.0755, 0.5174], ["O", 0.3106, 0.3155, 0.4432], ["O", 0.5052, 0.0073, 0.9587], ["O", 0.0274, 0.2449, 0.8984], ["Al", 0.6275, 0.6804, 0.1156], ["O", 0.8911, 0.5931, 0.0403], ["O", 0.3308, 0.8369, 0.0641], ["Al", 0.0262, 0.2841, 0.0446], ["Al", 0.1702, 0.6269, 0.256], ["O", 0.258, 0.0411, 0.907], ["O", 0.8277, 0.4095, 0.8794], ["O", 0.6856, 0.522, 0.6212], ["O", 0.707, 0.5735, 0.4123], ["Al", 0.5795, 0.513, 0.5023], ["Al", 0.2065, 0.3876, 0.1432], ["O", 0.8991, 0.8808, 0.3173], ["Al", 0.1451, 0.357, 0.6592], ["Al", 0.3785, 0.09, 0.2628], ["N", 0.6572, 0.5332, 0.0654], ["O", 0.232, 0.1019, 0.3165], ["O", 0.238, 0.4719, 0.7109], ["O", 0.4753, 0.6448, 0.1373], ["Al", 0.9761, 0.7413, 0.6599], ["O", 0.9202, 0.0121, 0.9102], ["Al", 0.4001, 0.7764, 0.2014], ["O", 0.037, 0.4299, 0.7438], ["Al", 0.19, 0.8331, 0.5948], ["Al", 0.8369, 0.9301, 0.8074], ["N", 0.7508, 0.6529, 0.8673], ["Al", 0.9803, 0.1232, 0.8229], ["B", 0.3762, 0.3741, 0.968], ["O", 0.3844, 0.6695, 0.6548], ["O", 0.4633, 0.4407, 0.5959], ["Al", 0.2173, 0.7469, 0.9988], ["O", 0.7195, 0.7305, 0.2278], ["Al", 0.859, 0.2991, 0.2455], ["Al", 0.2918, 0.1735, 0.8244], ["O", 0.0965, 0.382, 0.5062], ["Al", 0.4458, 0.32, 0.5014], ["N", 0.7315, 0.1179, 0.4893], ["Al", 0.1718, 0.9395, 0.8324], ["O", 0.5289, 0.8031, 0.3], ["O", 0.1464, 0.6547, 0.1037], ["O", 0.9035, 0.2523, 0.1131], ["O", 0.6953, 0.9256, 0.8684], ["Al", 0.3571, 0.7471, 0.7773], ["O", 0.5331, 0.9682, 0.4311], ["O", 0.878, 0.1246, 0.3254], ["Al", 0.1107, 0.0891, 0.6098], ["O", 0.7233, 0.9628, 0.1339], ["O", 0.9222, 0.8022, 0.7964], ["O", 0.2535, 0.8573, 0.7369], ["O", 0.7232, 0.2356, 0.3064], ["Al", 0.4936, 0.4959, 0.0779], ["O", 0.1174, 0.8595, 0.9509], ["O", 0.9, 0.8209, 0.0525], ["O", 0.5865, 0.9887, 0.6531], ["Al", 0.8505, 0.1051, 0.596], ["O", 0.1004, 0.9281, 0.3543], ["O", 0.4856, 0.1846, 0.292], ["Al", 0.8095, 0.8513, 0.1908], ["O", 0.0315, 0.8271, 0.5442], ["B", 0.4843, 0.9055, 0.3479], ["O", 0.8939, 0.4207, 0.515], ["N", 0.9015, 0.1996, 0.7122], ["Al", 0.645, 0.7148, 0.3771], ["O", 0.3193, 0.2872, 0.9152], ["Al", 0.6906, 0.879, 0.602], ["Al", 0.5832, 0.2942, 0.2966], ["O", 0.0409, 0.6251, 0.8913], ["O", 0.6638, 0.766, 0.7011], ["N", 0.233, 0.0059, 0.5509], ["O", 0.3237, 0.0866, 0.118]]}, "structure_after_r2scan": {"lattice_angstrom": [[11.423, 0.001, -0.271], [0.001, 11.627, -0.213], [-0.271, -0.213, 11.503]], "sites_fractional": [["Al", 0.0189, 0.8037, 0.3903], ["O", 0.9784, 0.3376, 0.3432], ["O", 0.275, 0.5547, 0.483], ["O", 0.7881, 0.4202, 0.1966], ["Al", 0.5814, 0.0839, 0.5274], ["Al", 0.2118, 0.4287, 0.4167], ["O", 0.2695, 0.67, 0.875], ["Al", 0.9952, 0.9365, 0.0229], ["Al", 0.9315, 0.3354, 0.7996], ["Al", 0.1769, 0.1076, 0.1747], ["Al", 0.6297, 0.772, 0.8493], ["O", 0.4618, 0.1806, 0.5498], ["O", 0.1095, 0.6632, 0.6788], ["O", 0.5753, 0.3959, 0.1786], ["O", 0.0619, 0.0218, 0.1287], ["Al", 0.3602, 0.9806, 0.0171], ["Al", 0.7413, 0.6407, 0.7008], ["O", 0.3106, 0.6886, 0.2895], ["Al", 0.1361, 0.5674, 0.7851], ["Al", 0.3555, 0.6803, 0.4463], ["N", 0.213, 0.212, 0.6855], ["Al", 0.6375, 0.937, 0.0172], ["O", 0.1881, 0.4761, 0.2721], ["O", 0.1524, 0.2492, 0.138], ["O", 0.0753, 0.0248, 0.7477], ["O", 0.8658, 0.6478, 0.6105], ["O", 0.6094, 0.7847, 0.0059], ["B", 0.6858, 0.4479, 0.1498], ["O", 0.5055, 0.6424, 0.4443], ["O", 0.0816, 0.4275, 0.0553], ["B", 0.984, 0.3785, 0.4534], ["O", 0.7162, 0.8057, 0.4726], ["O", 0.5602, 0.3784, 0.4183], ["Al", 0.0343, 0.565, 0.0341], ["O", 0.0558, 0.6738, 0.3335], ["O", 0.2807, 0.8093, 0.4755], ["O", 0.4779, 0.8309, 0.8122], ["N", 0.3797, 0.9318, 0.297], ["O", 0.4054, 0.0914, 0.7568], ["Al", 0.3457, 0.5312, 0.6244], ["Al", 0.9698, 0.0157, 0.3686], ["O", 0.3412, 0.4167, 0.0891], ["O", 0.4577, 0.432, 0.9363], ["Al", 0.8976, 0.7084, 0.9237], ["Al", 0.2501, 0.9609, 0.3945], ["Al", 0.8056, 0.5363, 0.5144], ["B", 0.771, 0.1549, 0.3785], ["Al", 0.337, 0.1231, 0.6158], ["Al", 0.5132, 0.9827, 0.7938], ["Al", 0.772, 0.5231, 0.9532], ["O", 0.8127, 0.9654, 0.659], ["O", 0.9848, 0.0717, 0.5182], ["O", 0.3083, 0.3195, 0.4295], ["O", 0.5035, 0.003, 0.9642], ["O", 0.0276, 0.2411, 0.904], ["Al", 0.6274, 0.6775, 0.1083], ["O", 0.8887, 0.5987, 0.0374], ["O", 0.3301, 0.8332, 0.0646], ["Al", 0.0216, 0.2824, 0.0495], ["Al", 0.1725, 0.6296, 0.2574], ["O", 0.259, 0.0357, 0.907], ["O", 0.8338, 0.4084, 0.8819], ["O", 0.6868, 0.5242, 0.6137], ["O", 0.7042, 0.5695, 0.4033], ["Al", 0.576, 0.5158, 0.4966], ["Al", 0.2058, 0.3894, 0.1464], ["O", 0.8983, 0.8801, 0.3192], ["Al", 0.1499, 0.3585, 0.6669], ["Al", 0.3817, 0.0879, 0.2665], ["N", 0.6566, 0.5288, 0.0595], ["O", 0.2358, 0.1015, 0.3189], ["O", 0.2474, 0.4719, 0.7154], ["O", 0.4763, 0.644, 0.1346], ["Al", 0.9827, 0.7367, 0.6575], ["O", 0.9201, 0.0109, 0.9054], ["Al", 0.4003, 0.7727, 0.2034], ["O", 0.0467, 0.4261, 0.7573], ["Al", 0.196, 0.8606, 0.5859], ["Al", 0.8313, 0.9249, 0.8034], ["N", 0.7478, 0.6515, 0.8599], ["Al", 0.9772, 0.1215, 0.8224], ["B", 0.3683, 0.3713, 0.973], ["O", 0.386, 0.6708, 0.6518], ["O", 0.463, 0.4447, 0.5899], ["Al", 0.2102, 0.7431, 0.9959], ["O", 0.7219, 0.7275, 0.2242], ["Al", 0.8599, 0.2924, 0.2441], ["Al", 0.2897, 0.1672, 0.8304], ["O", 0.0991, 0.3841, 0.5128], ["Al", 0.4446, 0.3217, 0.4944], ["N", 0.7286, 0.1229, 0.4868], ["Al", 0.1647, 0.9365, 0.833], ["O", 0.5327, 0.8028, 0.3003], ["O", 0.1495, 0.6543, 0.1043], ["O", 0.9038, 0.2379, 0.1144], ["O", 0.6915, 0.9251, 0.8695], ["Al", 0.3501, 0.7477, 0.7733], ["O", 0.5407, 0.9619, 0.4436], ["O", 0.8742, 0.1233, 0.3264], ["Al", 0.1102, 0.0954, 0.6138], ["O", 0.7218, 0.9596, 0.1401], ["O", 0.92, 0.7989, 0.793], ["O", 0.2435, 0.8548, 0.7347], ["O", 0.7251, 0.2425, 0.3085], ["Al", 0.4922, 0.4947, 0.078], ["O", 0.1142, 0.8597, 0.9501], ["O", 0.8975, 0.8236, 0.0494], ["O", 0.5858, 0.9953, 0.6571], ["Al", 0.8499, 0.1034, 0.5951], ["O", 0.1008, 0.9286, 0.3578], ["O", 0.4909, 0.1828, 0.2965], ["Al", 0.8094, 0.8478, 0.19], ["O", 0.0398, 0.826, 0.5484], ["B", 0.4893, 0.9034, 0.3531], ["O", 0.8933, 0.4186, 0.5125], ["N", 0.9058, 0.2019, 0.7095], ["Al", 0.6482, 0.7116, 0.3726], ["O", 0.3097, 0.2801, 0.9269], ["Al", 0.6832, 0.8821, 0.5948], ["Al", 0.5831, 0.2973, 0.2921], ["O", 0.0443, 0.6276, 0.8985], ["O", 0.6647, 0.7728, 0.6958], ["N", 0.2345, 0.0143, 0.5515], ["O", 0.3228, 0.0823, 0.1215]]}, "run_times": ["r²SCAN and HSE06 on the channel's crystal in our DFT code (4 atoms): 11 s on 16 vCPUs (Intel Xeon).", "melt, quench and vibrations of the glass with PET-MAD, 6 runs (124 atoms): 2,719 to 2,850 s each on 4 vCPUs (AMD EPYC).", "r²SCAN relaxation of the glass in our DFT code, 6 runs (124 atoms): 124 to 385 s each on 16 vCPUs (AMD EPYC, Intel Xeon).", "levels of the glass in our DFT code, once with HSE06 and twice with dielectric-dependent PBE0, 6 runs (124 atoms): 213 to 291 s each on 16 vCPUs (Intel Xeon).", "melt and quench of the insulator on the channel with PET-MAD, 10 runs (310 atoms): 1,317 to 3,810 s each on 16 vCPUs (AMD EPYC, Intel Xeon).", "r²SCAN relaxation of the stack in our DFT code, 10 runs (400 atoms): 269 to 1,374 s each on 16 vCPUs (AMD EPYC, Intel Xeon)."]}